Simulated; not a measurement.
{"formula": "CsGdCdSe3", "space_group": "Cmcm", "property": "orbital make-up of the electronic states", "method": {"name": "r²SCAN+rVV10, with Löwdin's projections of the states", "program": "our DFT code", "known_error": "In our tests on 61 crystals, our DFT code and VASP agreed within 0.05 eV on a centre and 1 point on a share nine times in ten, but another choice of orbitals often changes a share by 10 to 60% of itself, and typically moves a centre by 0.1 eV, or by 0.3 for an early metal's d and 0.7 for a metal's p."}, "notes": ["Our DFT code projects the states on free atoms' orbitals, made orthogonal by Löwdin's method, and our own script averages over energy, so counts and shares are approximate.", "A shell's centre is the mean energy of the middle 80% of its filled states, over all its element's atoms, and its marks are the means around their 10% and 90% points. Its count includes its share of the bonds, so a formally empty shell has one too.", "In our tests against measurement (in arXiv:1505.05245 and arXiv:2007.11150), r²SCAN put the d states of Zn and Cd 1.6 to 3.2 eV too high.", "r²SCAN puts Gd's filled 4f states about 3 eV too high, and its empty ones too low.", "Energies are from the valence-band top, and states are counted down to −12 eV, or −17 for Cs 5p, Gd 5d, Cd 4d and Se 4p. A shell may have gaps between its marks, so its centre is a mean and needn't be a level. Weight in a distant band can pull a mark far out, and the centre too.", "The shares of the highest filled and the lowest empty state are means over any states that are degenerate with them. Those within 0.3 eV can differ, since a flatter band nearby can outweigh that state.", "The rest of the states lies in shells that aren't named, such as most elements' outer s, or in no orbital, as between the atoms. Most metals' empty p shells aren't projected on, so their neighbours' counts and shares take in part of that weight.", "The empty d shell of Cs isn't projected on, so the other atoms' shares take in part of that weight.", "The d shell of Gd is wide enough to take in part of the neighbours' states, so its weight in the filled states can be too high.", "These states are calculated without spin–orbit coupling, which would split Cs 5p, Gd 4f and Se 4p.", "The remaining notes are on the crystal's structure and ground state.", "The gap in r²SCAN+rVV10 is typically 20 to 30% too narrow, by our tests.", "r²SCAN+rVV10 can choose the wrong magnetic order, or give one to a crystal that really has none."], "structure": {"cell": {"a": 4.281, "b": 15.797, "c": 11.156}, "sites": [["Cs", "4c", 0, 0.2571, 0.25], ["Gd", "4a", 0, 0, 0], ["Cd", "4c", 0, 0.5423, 0.25], ["Se", "4c", 0, 0.9403, 0.25], ["Se", "8f", 0, 0.3782, 0.5463]], "relaxed_in": "r²SCAN+rVV10", "starting_structure": "a measured one from the Crystallography Open Database"}, "values": {"filled_shells": {"Cs 5p": {"electrons_per_atom": 6.0, "centre_eV": -7.84, "lower_mark_eV": -8.2, "upper_mark_eV": -7.6}, "Gd 5d": {"electrons_per_atom": 1.8, "centre_eV": null, "lower_mark_eV": null, "upper_mark_eV": -1.1}, "Gd 4f": {"electrons_per_atom": 7.1, "centre_eV": -4.45, "lower_mark_eV": -4.5, "upper_mark_eV": -4.4}, "Cd 4d": {"electrons_per_atom": 10.0, "centre_eV": -8.01, "lower_mark_eV": -8.2, "upper_mark_eV": -7.7}, "Se 4p": {"electrons_per_atom": 4.9, "centre_eV": -1.55, "lower_mark_eV": -3.3, "upper_mark_eV": -0.5}}, "shares_within_0.3_eV_of_the_valence_band_top_percent": {"Se 4p": 92, "Gd 4f": 3, "Gd 5d": 1, "Cd 4d": 1, "the rest": 3}, "shares_within_0.3_eV_of_the_conduction_band_bottom_percent": {"Gd 4f": 94, "Gd 5d": 3, "Se 4p": 1, "the rest": 2}, "shares_of_the_highest_filled_state_percent": {"Se 4p": 93, "Gd 4f": 4, "Cd 4d": 2, "the rest": 1}, "shares_of_the_lowest_empty_state_percent": {"Gd 4f": 91, "Se 4p": 1, "the rest": 8}}, "ground_state": {"method": "r²SCAN+rVV10", "program": "our DFT code", "energy_above_hull_meV_per_atom": 0, "magnetic_order": "antiferromagnetic"}, "notes_on_the_results": {"notes": ["Part of Gd 5d lies far down, among the s bands, which pull its lower mark down to −11.1 eV, and can pull its centre too, which comes out at −2.85 eV, so neither is given as a value.", "The highest energy at which Cs 5p holds most of the states is −7.60 eV, and the next band begins 3.00 eV above that."]}, "run_times": {"this_property": ["Our DFT code, r²SCAN+rVV10 single point with density of states (24 atoms, 36 k-points, 245-point k-mesh for the density of states, spin-polarised): 3.5 min on 16 vCPUs (AMD EPYC)."]}}